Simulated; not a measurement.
{"formula": "BaMg2Ge2", "space_group": "I4/mmm", "property": "dilute substitutional solute", "of": {"solute": "Ta"}, "method": {"name": "r²SCAN supercell, relaxed in a fixed cell and corrected for its strain", "program": "dft", "known_error": "In pure non-magnetic metals, plain r²SCAN missed 22 measured heats of solution by 0.13 eV on average and up to 0.5, 32 changes of volume by 0.6 Å³ and up to 3.8, with transition metals' the worst, and 18 bindings with a vacancy by 0.07 eV and up to 0.2, and all three heats at saturation were 0.3 to 0.7 eV too high; no compound was checked."}, "notes": ["One atom of Ta took the place of one of Mg or Ba or Ge in a supercell of 50 atoms that repeats every 10.4 Å, and the atoms were relaxed in the fixed cell. Each of three unlike sites was calculated."], "caution": "Some of these results are doubtful; see the notes after them.", "structure": {"cell": {"a": 4.666, "c": 11.353}, "sites": [["Ba", "2a", 0, 0, 0], ["Mg", "4d", 0, 0.5, 0.25], ["Ge", "4e", 0, 0, 0.3839]], "relaxed_in": "r²SCAN", "starting_structure": "a measured one from the Crystallography Open Database"}, "values": {"replaces": "Mg", "heat_of_solution_from_its_element_eV": 0.62, "chemical_potential_of_the_replaced_atom_for_that_heat_from_its_element_eV": -0.44, "heat_of_solution_at_saturation_eV": 1.04, "change_of_volume_Å3_per_solute_atom": -4.4}, "ground_state": {"method": "r²SCAN", "program": "dft", "energy_above_hull_meV_per_atom": 0, "magnetic_order": "none"}, "notes_on_the_results": {"notes": ["Its heat of solution on Mg is 0.62 eV, counted from bcc Ta (space group Im-3m). That is for the growth of the host that favours the solute most, with a chemical potential, counted from the element at 0 K, of −0.44 eV for Mg, in equilibrium with solid BaGe₂ from the Materials Project. The heat would be 3.70 eV on Ba and 3.74 eV on Ge, in the growth that favours each. So those differences needn't be site preferences. The Ta prefers the site of Mg to that of Ge by 3.31 eV where the host is grown poorest in Mg, the site of Mg to that of Ba by 3.08 eV where it is poorest in Ba, and the site of Mg to that of Ge by 2.94 eV where it is poorest in Ge. At saturation the heat on Mg is 1.04 eV, with chemical potentials, counted from the elements at 0 K, of −0.42 eV for Ta and −0.44 eV for Mg, in equilibrium with solid BaMgGe from the Materials Project, solid BaGe₂ from the Materials Project and solid Ta₅Ge₃ from our own calculations. That heat depends on how stable solid Ta₅Ge₃ really is, for which only a predicted structure was used. The higher the heat at saturation, the less dissolves.", "With the Ta on Mg, relaxing moves the nearest atoms: 4 Ge by 0.19 Å inwards; 4 Mg by 0.03 Å inwards. The Ta stays on the site, and as nearest neighbours has 4 Ge at 2.60 Å and 4 Mg at 3.27 Å. By the cell's stress and the host's bulk modulus, each atom of Ta would shrink the crystal by 4.4 Å³, or 18% of a mean atom's volume. The Ta has next to no moment.", "On Ba the Ta would change the volume by −9.7 Å³, ends 1.39 Å off the site, has a moment of 1.26 μB, and has 4 Ge at 2.76 Å and 2 Mg at 3.04 Å. On Ge it would change the volume by +12.2 Å³, has a moment of 1.46 μB, and has 1 Ge at 2.54 Å and 4 Mg at 2.97 Å.", "No site between the atoms was calculated. Each cell was relaxed again after the Ta had been pushed 0.3 Å off its place, so that no symmetry could hold it. That lowered the cell's energy by 0.89 eV for the lone Ta on Ba, and the results above are for that form. A lower form may still have been missed. Zero-point motion and the entropy of vibrations are left out."]}, "run_times": {"this_property": ["Choice of a supercell: 3 s on 16 vCPUs (AMD EPYC).", "r²SCAN single point, 11 runs: from 25 s (5 atoms, 1,500 k-points) to 10 min (50 atoms, 150 k-points, spin-polarised) on 16 vCPUs (AMD EPYC), summing to 36 min.", "r²SCAN relaxation in a fixed cell, 12 runs (50 atoms, 18 k-points): from 26 s (4 steps) to 4.5 min (spin-polarised, 10 steps) on 16 vCPUs (AMD EPYC), summing to 16 min.", "Together these used 14 vCPU-hours.", "Its runs, timed or not, include those on the perfect crystal, but not any shared ones behind its elements' energies and its competing phases."]}}